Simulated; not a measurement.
{"formula": "NbVSi4", "space_group": "P2", "property": "relaxed structure and formation energy", "method": {"name": "r²SCAN", "program": "dft", "known_error": "On alloys and other crystals with few anions or none in our tests, it missed measured formation enthalpies by 0.05 eV per atom and volumes by 1.5% on average. Its competing phases and elements may have used any of our builds. Put on one zero, their energies agreed within 0.13 meV per atom in nine of ten, but about one magnetic run in fifty ended in another state."}, "notes": ["A learned potential took the relaxation's first steps, and DFT finished it. No distortion of lower symmetry was looked for, except any that an order of spins or orbitals brings, so the crystal may be unstable against one.", "The hull is built from a list of measured and predicted phases of these elements, in the same method. Most of those were relaxed by a learned potential and then loosely by DFT, which in a few left the potential's cell as it was.", "In our tests the cohesive energies of 22 transition metals missed by 0.4 eV per atom on average, and a compound carries its elements' errors in proportion.", "The states at the Fermi level are averaged over about 0.1 eV.", "A label such as Nb1 counts that element's sites, in the structure's order.", "The formation energy is relative to bcc Nb, bcc V and diamond Si.", "Our list of phases has no other structure of this formula, so none was compared.", "The relaxed crystal is itself among the listed phases, one from the Materials Project."], "structure": {"cell": {"a": 4.661, "b": 12.905, "c": 4.68, "beta": 119.6}, "sites": [["Nb", "1a", 0, 0, 0], ["Nb", "1a", 0, 0.4962, 0], ["Nb", "1c", 0.5, 0.6637, 0], ["V", "1b", 0, 0.3295, 0.5], ["V", "1b", 0, 0.8333, 0.5], ["V", "1c", 0.5, 0.164, 0], ["Si", "2e", 0.1773, 0.6678, 0.3437], ["Si", "2e", 0.1807, 0.1675, 0.3475], ["Si", "2e", 0.3356, 0.4928, 0.6552], ["Si", "2e", 0.3371, 0.9993, 0.6619], ["Si", "2e", 0.3435, 0.8326, 0.1853], ["Si", "2e", 0.3451, 0.3266, 0.1777]], "relaxed_in": "r²SCAN", "before_relaxation": {"source": "a calculated one from the Materials Project", "space_group": "P2", "cell": {"a": 4.69, "b": 13.017, "c": 4.71, "beta": 119.67}, "sites": [["Nb", "1a", 0, 0, 0], ["Nb", "1a", 0, 0.4966, 0], ["Nb", "1c", 0.5, 0.6641, 0], ["V", "1b", 0, 0.3302, 0.5], ["V", "1b", 0, 0.8327, 0.5], ["V", "1c", 0.5, 0.1642, 0], ["Si", "2e", 0.1763, 0.6677, 0.3433], ["Si", "2e", 0.179, 0.1678, 0.3459], ["Si", "2e", 0.3345, 0.4936, 0.6557], ["Si", "2e", 0.3362, 0.999, 0.6629], ["Si", "2e", 0.3421, 0.8325, 0.1844], ["Si", "2e", 0.345, 0.3271, 0.1773]]}}, "values": {"formation_energy_eV_per_atom": -0.47, "energy_above_hull_meV_per_atom": 30, "cohesive_energy_eV_per_atom": 5.43, "band_gap_eV": 0.0, "states_at_fermi_level_per_eV_per_atom": 0.44, "unenhanced_sommerfeld_coefficient_mJ_per_K2_per_mol_of_atoms": 1.03, "density_g_per_cm3": 5.21, "volume_Å3_per_atom": 13.6, "magnetic_order": "none", "dimensions_of_bonding": 3, "is_polar": true, "nearest_neighbours_Å": {"Si–Si": 2.46, "V–Si": 2.49, "Nb–Si": 2.57}, "neighbours": {"Nb1": "10 Si at 2.57 to 2.73 Å and 4 V (2 at 3.15 and 2 at 3.18 Å)", "Nb2 and Nb3": "10 Si at 2.58 to 2.75 Å, 2 V at 3.18 to 3.21 Å and 2 Nb at 3.18 Å", "V1 and V3": "10 Si at 2.49 to 2.76 Å, 2 V at 3.18 Å and 2 Nb at 3.15 to 3.18 Å", "V2": "10 Si at 2.53 to 2.79 Å and 4 Nb (2 at 3.18 and 2 at 3.21 Å)", "Si1 and Si3": "5 Si at 2.50 to 2.81 Å, 1 V at 2.51 to 2.53 Å and 4 Nb at 2.61 to 2.75 Å", "Si2 and Si6": "5 Si at 2.46 to 2.83 Å, 4 V at 2.49 to 2.76 Å and 1 Nb at 2.58 to 2.60 Å", "Si4": "5 Si at 2.51 to 2.75 Å, 2 V at 2.53 and 2.54 Å and 3 Nb (2 at 2.69 and 1 at 2.73 Å)", "Si5": "5 Si at 2.50 to 2.79 Å, 2 Nb at 2.57 and 2.58 Å and 3 V (2 at 2.66 and 1 at 2.79 Å)"}, "lowest_mixture_of_other_formulas": [{"formula": "NbSi2", "space_group": "P6_422", "share_of_atoms": 0.5, "formation_energy_eV_per_atom": -0.535, "structure_is_from": "the Materials Project"}, {"formula": "VSi2", "space_group": "P6_222", "share_of_atoms": 0.5, "formation_energy_eV_per_atom": -0.464, "structure_is_from": "the Materials Project"}], "energy_above_that_mixture_meV_per_atom": 30}, "notes_on_the_results": {"notes": ["No lower state came from starting with parallel or opposed spins. The first, coarse run had moments, which died in the relaxation."]}, "run_times": {"relaxation_and_ground_state": ["The learned potential PET-OMat, first guess at the structure, which DFT may not use (18 atoms): 7 s on 4 vCPUs (Intel Xeon).", "r²SCAN single point, 3 runs (spin-polarised): from 3 s (18 atoms, 40 k-points) to 4 s (36 atoms, 80 k-points, light settings) on one H100 GPU, summing to 11 s.", "r²SCAN single point, 3 runs: from 20 s (18 atoms, 384 k-points) to 50 s (36 atoms, 72 k-points, spin-polarised, light settings) on 16 vCPUs, summing to 93 s.", "r²SCAN single point, 6 runs (18 atoms, light settings): from 22 s (144 k-points) to 2.8 min (144 k-points, spin-polarised) on 4 vCPUs, summing to 8.2 min.", "r²SCAN relaxation (18 atoms, 160 k-points, spin-polarised, 5 steps): 36 s on 16 vCPUs (AMD EPYC).", "r²SCAN relaxation (18 atoms, 160 k-points, spin-polarised, 5 steps): 55 s on 4 vCPUs (AMD EPYC 9R05).", "r²SCAN single point with band energies (18 atoms, 225 k-points, bands at 295 k-points): 37 s on 16 vCPUs (AMD EPYC).", "Together these used 81 vCPU-minutes and 11 s of an H100."]}}